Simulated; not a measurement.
{"material": "amorphous Zr₀.₈Ge₀.₂O₂ on 4H-SiC", "family": "amorphous insulators on GaN and silicon carbide", "design": {"channel": "4H-SiC", "host": "Zr", "guest": "Ge", "share": 0.2, "nitrogen": 0}, "what": "one cell of amorphous Zr₀.₈Ge₀.₂O₂", "formula": "Zr28Ge7O70", "method": "Quenched from the melt with the learned potential PET-MAD, which also gave the vibrations, and relaxed with its cell in r²SCAN (our DFT code). The gap with vibrations is from one snapshot, so its difference from the gap at rest is noisy. A gap is at Γ. It passes over one filled level for every 20 anions, and up to as many empty ones that are spread over fewer than ten atoms. The optical permittivity is from r²SCAN in VASP.", "check_against_measurements": {"summary": "Barriers for holes were compared with 18 photoemission values from three groups, mostly of simple oxides on GaN. A change of insulator within one group's values was 0.63 eV off, against 1.03 eV for predicting no change, but among the metal oxides alone it was hardly better than predicting no change. Barriers for electrons failed the same check (1.6 eV off, no better than no change), and oxynitrides, the interface's own dipole and the other properties are unchecked.", "properties": {"barrier for holes": {"bar": "missed, with an error in a change of 0.63 eV, where 0.5 was allowed and predicting no change gives 1.03", "least_change_taken_as_resolved": "0.65 eV"}}, "failed": {"barrier for electrons": "an error in a change of 1.63 eV, against a bar of 0.50 and 1.60 for predicting no change"}}, "known_limit": "Against 12 measured cases on GaN and SiC, ten of this method's conduction edges were within about 0.8 eV, as often high as low. MgO's was about 3 eV too low, and that of an oxide of Al and Ti 1.5 eV too high. So a change in the barrier for electrons between insulators was no better than predicting none.", "caveats": ["By our own rule, a cell is partly crystallised if its cations' strongest Bragg peak is over half a perfect crystal's. Glassy ones have 0.15 to 0.4 of it, and some lie between.", "The hybrid's gaps of these glasses can miss those of real films by about 2 eV either way. Silica's is 9.9 eV against a measured 8.9 (Afanas'ev and Stesmans, 2000), and MgO's barriers on GaN are 2.3 eV for holes and 0.1 for electrons, against a measured 1.2 and 2.8 (Supardan and colleagues, 2019)."], "quench_ps": 14.4, "partly_crystallised": false, "density_g_cm3": 4.97, "optical_permittivity_zz": 4.135, "gap_ev": {"r2scan": 4.315, "hse06": 5.395, "dielectric_dependent_pbe0": 6.085, "dielectric_dependent_pbe0_with_vibrations": 5.717}, "cations": {"Ge": {"anions_around": 4.0, "median_bond_angstrom": 1.757}, "Zr": {"anions_around": 6.429, "median_bond_angstrom": 2.137}}, "largest_force_left_ev_angstrom": 0.021, "structure_from_learned_potential": {"lattice_angstrom": [[11.175, 0.0, 0.0], [0.0, 11.175, 0.0], [0.0, 0.0, 11.175]], "sites_fractional": [["O", 0.7865, 0.1269, 0.1833], ["O", 0.5763, 0.6507, 0.8454], ["O", 0.6395, 0.7367, 0.5997], ["O", 0.2308, 0.5991, 0.2782], ["O", 0.3012, 0.9533, 0.0276], ["O", 0.1597, 0.8318, 0.6996], ["O", 0.035, 0.4623, 0.0337], ["Zr", 0.2549, 0.6658, 0.6466], ["Zr", 0.407, 0.6104, 0.9087], ["O", 0.1645, 0.8278, 0.299], ["Zr", 0.852, 0.5386, 0.351], ["O", 0.1387, 0.1059, 0.0997], ["O", 0.5407, 0.1377, 0.3109], ["Zr", 0.8523, 0.2356, 0.3471], ["Zr", 0.805, 0.94, 0.2528], ["O", 0.8024, 0.0502, 0.3929], ["Zr", 0.3781, 0.3971, 0.098], ["O", 0.4978, 0.9583, 0.7328], ["O", 0.9084, 0.4006, 0.4493], ["O", 0.4782, 0.6565, 0.3415], ["Zr", 0.6426, 0.7292, 0.3232], ["Zr", 0.3714, 0.093, 0.6999], ["Zr", 0.2188, 0.3821, 0.7705], ["O", 0.2102, 0.0506, 0.5771], ["O", 0.0185, 0.8914, 0.8754], ["O", 0.4016, 0.4243, 0.3013], ["Zr", 0.0123, 0.775, 0.4021], ["O", 0.7363, 0.5442, 0.9667], ["O", 0.3219, 0.3398, 0.94], ["O", 0.2033, 0.3847, 0.1818], ["Ge", 0.7984, 0.1745, 0.0346], ["O", 0.1383, 0.2455, 0.8845], ["O", 0.3562, 0.1997, 0.1291], ["O", 0.7665, 0.804, 0.9232], ["Zr", 0.6863, 0.6097, 0.7063], ["O", 0.4333, 0.1267, 0.8739], ["Ge", 0.5024, 0.1539, 0.1625], ["O", 0.7092, 0.9813, 0.6421], ["O", 0.9846, 0.2711, 0.2299], ["Ge", 0.4274, 0.895, 0.1073], ["O", 0.7678, 0.386, 0.2633], ["O", 0.704, 0.6064, 0.1813], ["O", 0.3008, 0.2071, 0.3986], ["Zr", 0.1022, 0.9365, 0.1643], ["Zr", 0.6773, 0.4347, 0.1108], ["Zr", 0.1158, 0.6104, 0.1188], ["Ge", 0.4503, 0.1861, 0.429], ["O", 0.2809, 0.5611, 0.0344], ["O", 0.3442, 0.5184, 0.7671], ["O", 0.2336, 0.0288, 0.8166], ["Zr", 0.3146, 0.7435, 0.3774], ["O", 0.1607, 0.3994, 0.4422], ["Zr", 0.5005, 0.5071, 0.4541], ["Zr", 0.6354, 0.0716, 0.7877], ["O", 0.9349, 0.6214, 0.5006], ["O", 0.1618, 0.7178, 0.4957], ["O", 0.5528, 0.2078, 0.7114], ["O", 0.3451, 0.5734, 0.5125], ["O", 0.9969, 0.0638, 0.6956], ["O", 0.6758, 0.8308, 0.1649], ["O", 0.7845, 0.3296, 0.0121], ["O", 0.3844, 0.8052, 0.54], ["Zr", 0.285, 0.1429, 0.9633], ["Ge", 0.2457, 0.4482, 0.3254], ["O", 0.6794, 0.5668, 0.4164], ["O", 0.983, 0.941, 0.298], ["O", 0.6166, 0.8887, 0.3977], ["O", 0.9934, 0.62, 0.2582], ["O", 0.9797, 0.9071, 0.5348], ["O", 0.5125, 0.5153, 0.0475], ["Ge", 0.0962, 0.9558, 0.63], ["Zr", 0.6572, 0.3193, 0.6197], ["O", 0.1281, 0.5386, 0.6925], ["O", 0.7111, 0.0828, 0.9472], ["O", 0.797, 0.1853, 0.7291], ["O", 0.9646, 0.6754, 0.001], ["O", 0.5561, 0.2951, 0.1146], ["O", 0.7814, 0.444, 0.6594], ["Zr", 0.0705, 0.283, 0.0881], ["O", 0.9919, 0.1675, 0.4613], ["O", 0.8734, 0.6167, 0.7565], ["Zr", 0.6546, 0.7072, 0.0253], ["O", 0.5674, 0.4892, 0.627], ["Zr", 0.1974, 0.8652, 0.886], ["O", 0.945, 0.1744, 0.9761], ["O", 0.1484, 0.7871, 0.0604], ["O", 0.5289, 0.0167, 0.0944], ["O", 0.9571, 0.3953, 0.808], ["O", 0.7547, 0.2262, 0.5065], ["Zr", 0.1548, 0.2259, 0.5089], ["Zr", 0.8485, 0.0684, 0.5679], ["Zr", 0.5479, 0.8876, 0.563], ["Zr", 0.9582, 0.4823, 0.6183], ["O", 0.2967, 0.2629, 0.6641], ["Ge", 0.9148, 0.8229, 0.9655], ["O", 0.5242, 0.318, 0.4807], ["O", 0.3083, 0.7374, 0.8254], ["O", 0.8275, 0.771, 0.3455], ["O", 0.4616, 0.0695, 0.5335], ["O", 0.0698, 0.3095, 0.652], ["Zr", 0.9704, 0.2168, 0.7962], ["O", 0.4774, 0.7698, 0.0248], ["Zr", 0.9017, 0.5273, 0.9117], ["O", 0.3893, 0.8625, 0.2518], ["O", 0.922, 0.9116, 0.0957]]}, "structure_after_r2scan": {"lattice_angstrom": [[11.353, -0.132, -0.182], [-0.132, 10.974, 0.158], [-0.182, 0.158, 11.223]], "sites_fractional": [["O", 0.7886, 0.133, 0.179], ["O", 0.5678, 0.6585, 0.8479], ["O", 0.6344, 0.7281, 0.61], ["O", 0.2304, 0.5992, 0.281], ["O", 0.2973, 0.9528, 0.0294], ["O", 0.1522, 0.8243, 0.7015], ["O", 0.0354, 0.4599, 0.0339], ["Zr", 0.2587, 0.6682, 0.6465], ["Zr", 0.4049, 0.6121, 0.9112], ["O", 0.1708, 0.8283, 0.2972], ["Zr", 0.8476, 0.5477, 0.3517], ["O", 0.1412, 0.1059, 0.0985], ["O", 0.5292, 0.1327, 0.3152], ["Zr", 0.8558, 0.2399, 0.3465], ["Zr", 0.8176, 0.9421, 0.2413], ["O", 0.8105, 0.0452, 0.3845], ["Zr", 0.3755, 0.4013, 0.1042], ["O", 0.5046, 0.9568, 0.7405], ["O", 0.9038, 0.4032, 0.4518], ["O", 0.4777, 0.6592, 0.3472], ["Zr", 0.6389, 0.7356, 0.3196], ["Zr", 0.3773, 0.0919, 0.7066], ["Zr", 0.221, 0.3823, 0.7678], ["O", 0.2091, 0.0465, 0.577], ["O", 0.0185, 0.892, 0.8737], ["O", 0.4015, 0.4258, 0.3041], ["Zr", 0.018, 0.7744, 0.3991], ["O", 0.7298, 0.5546, 0.9617], ["O", 0.316, 0.3496, 0.943], ["O", 0.2037, 0.3856, 0.1857], ["Ge", 0.8002, 0.1842, 0.0312], ["O", 0.1394, 0.2411, 0.8815], ["O", 0.3557, 0.2024, 0.129], ["O", 0.7654, 0.8175, 0.9187], ["Zr", 0.6826, 0.6019, 0.72], ["O", 0.4244, 0.1424, 0.8719], ["Ge", 0.4998, 0.1553, 0.1655], ["O", 0.7132, 0.971, 0.6377], ["O", 0.9878, 0.2667, 0.231], ["Ge", 0.4254, 0.8959, 0.1067], ["O", 0.7772, 0.3941, 0.2552], ["O", 0.6964, 0.6138, 0.1761], ["O", 0.2967, 0.2094, 0.4023], ["Zr", 0.1067, 0.9333, 0.1607], ["Zr", 0.6755, 0.4415, 0.1076], ["Zr", 0.1152, 0.6069, 0.1219], ["Ge", 0.4443, 0.1833, 0.4301], ["O", 0.281, 0.5661, 0.0398], ["O", 0.3442, 0.5232, 0.7644], ["O", 0.236, 0.026, 0.8153], ["Zr", 0.3164, 0.7421, 0.379], ["O", 0.1583, 0.3973, 0.4403], ["Zr", 0.4996, 0.5082, 0.4605], ["Zr", 0.6533, 0.06, 0.7829], ["O", 0.9381, 0.6252, 0.5006], ["O", 0.1654, 0.719, 0.4943], ["O", 0.5655, 0.1982, 0.7132], ["O", 0.3438, 0.5685, 0.5109], ["O", 0.9983, 0.0585, 0.6921], ["O", 0.677, 0.8422, 0.1627], ["O", 0.784, 0.3426, 0.0055], ["O", 0.3832, 0.8002, 0.548], ["Zr", 0.2829, 0.1458, 0.9615], ["Ge", 0.2494, 0.4456, 0.3301], ["O", 0.6774, 0.5678, 0.4127], ["O", 0.9923, 0.9414, 0.2932], ["O", 0.6092, 0.8833, 0.4074], ["O", 0.9937, 0.6248, 0.2591], ["O", 0.9796, 0.9039, 0.5297], ["O", 0.5097, 0.5176, 0.0481], ["Ge", 0.094, 0.9521, 0.6291], ["Zr", 0.6638, 0.3108, 0.6131], ["O", 0.1286, 0.5378, 0.6907], ["O", 0.711, 0.0898, 0.9474], ["O", 0.8043, 0.1765, 0.7228], ["O", 0.9564, 0.6702, 0.0014], ["O", 0.5574, 0.2984, 0.1206], ["O", 0.7817, 0.4411, 0.6572], ["Zr", 0.0739, 0.2799, 0.0935], ["O", 0.9898, 0.1707, 0.4658], ["O", 0.8672, 0.6136, 0.7642], ["Zr", 0.6523, 0.7184, 0.02], ["O", 0.5696, 0.4803, 0.6316], ["Zr", 0.1945, 0.8605, 0.8849], ["O", 0.9437, 0.1825, 0.9767], ["O", 0.1462, 0.7826, 0.0584], ["O", 0.5241, 0.0224, 0.0917], ["O", 0.9549, 0.3922, 0.8065], ["O", 0.7525, 0.2169, 0.4988], ["Zr", 0.1549, 0.2246, 0.5142], ["Zr", 0.8512, 0.0595, 0.5608], ["Zr", 0.5476, 0.8829, 0.5691], ["Zr", 0.9564, 0.4823, 0.6207], ["O", 0.2949, 0.2625, 0.664], ["Ge", 0.9147, 0.8206, 0.9609], ["O", 0.5246, 0.3147, 0.4804], ["O", 0.3076, 0.7407, 0.8262], ["O", 0.8261, 0.7712, 0.3413], ["O", 0.4586, 0.0666, 0.5387], ["O", 0.0693, 0.3091, 0.6534], ["Zr", 0.9747, 0.2121, 0.7937], ["O", 0.4767, 0.7743, 0.0247], ["Zr", 0.8944, 0.5142, 0.917], ["O", 0.3945, 0.8607, 0.2514], ["O", 0.9274, 0.9088, 0.0904]]}, "run_times": ["r²SCAN and HSE06 on the channel's crystal in our DFT code (8 atoms): 8 s on 16 vCPUs (Intel Xeon).", "melt, quench and vibrations of the glass with PET-MAD, 6 runs (105 atoms): 1,757 to 3,074 s each on 4 vCPUs (AMD EPYC).", "r²SCAN relaxation of the glass in our DFT code, 6 runs (105 atoms): 167 to 438 s each on 16 vCPUs (AMD EPYC, Intel Xeon).", "levels of the glass in our DFT code, once with HSE06 and twice with dielectric-dependent PBE0, 6 runs (105 atoms): 314 to 462 s each on 16 vCPUs (AMD EPYC, Intel Xeon).", "melt and quench of the insulator on the channel with PET-MAD, 10 runs (270 atoms): 740 to 2,400 s each on 16 vCPUs (AMD EPYC, Intel Xeon).", "r²SCAN relaxation of the stack in our DFT code, 10 runs (366 atoms): 215 to 810 s each on 16 vCPUs (AMD EPYC, Intel Xeon)."]}